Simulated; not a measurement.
{"formula": "Ag3In2(PO4)3", "space_group": "C2/c", "property": "band gap", "method": {"name": "HSE06, without phonons or spin–orbit coupling, but for the values that name the coupling", "program": "dft", "known_error": "In our tests on 80 compounds of Cu or Ag, HSE06 missed the measured gap by 0.35 eV on average, and was usually too narrow."}, "notes": ["Coordinates of k are in the reciprocal axes of the conventional cell."], "structure": {"cell": {"a": 12.635, "b": 12.875, "c": 6.621, "beta": 113.61}, "sites": [["Ag", "4a", 0, 0, 0], ["Ag", "4e", 0, 0.2188, 0.25], ["Ag", "4e", 0, 0.4976, 0.25], ["In", "8f", 0.2276, 0.3439, 0.1533], ["P", "4e", 0, 0.7695, 0.25], ["P", "8f", 0.2401, 0.3986, 0.6371], ["O", "8f", 0.0522, 0.3009, 0.9555], ["O", "8f", 0.0904, 0.1583, 0.7203], ["O", "8f", 0.1386, 0.0727, 0.3344], ["O", "8f", 0.1684, 0.4984, 0.6298], ["O", "8f", 0.1758, 0.3383, 0.4205], ["O", "8f", 0.241, 0.329, 0.8307]], "relaxed_in": "r²SCAN", "starting_structure": "a calculated one from the Materials Project"}, "values": {"band_gap_eV": 2.99, "gap_type": "indirect", "valence_top_at": "zone-boundary point k = (0.5, 0.5, 0)", "conduction_bottom_at": "Γ", "least_direct_gap_eV": 3.04, "least_direct_gap_at": "Γ", "band_gap_with_spin_orbit_eV": 2.95}, "ground_state": {"method": "r²SCAN", "program": "dft", "energy_above_hull_meV_per_atom": 0, "band_gap_eV": 1.67, "magnetic_order": "none"}, "notes_on_the_results": {"notes": ["The gap with spin–orbit coupling is HSE06's, less the 0.04 eV that the coupling takes from the gap in r²SCAN on this structure."]}, "run_times": {"this_property": ["HSE06 single point with band energies (40 atoms, 24 k-points, bands at 3 k-points): 49 s on 32 vCPUs (AMD EPYC).", "r²SCAN+SOC single point with band energies (40 atoms, 24 k-points, with a search for the band edges over many further k-points): 45 s on 16 vCPUs (AMD EPYC).", "Together these used 38 vCPU-minutes.", "Of these, the runs added for a study of the band edges with spin–orbit coupling (methods run: r²SCAN+SOC) used 12 vCPU-minutes.", "A calculation may also rest on runs that weren't added for it."]}}